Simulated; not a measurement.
{"series": "Hyperfine couplings: pairs of H in oxygen vacancies in amorphous In–Ga–Zn oxide (In:Ga:Zn = 5:1:6)", "what_changes": "the site", "about": "These values are gathered from the members' own records, and the series may have further members that aren't given here. A pair of members is compared in the methods that have both. The methods disagree on it if two put it in opposite orders, each by more than any stated margin, and it's otherwise too close to tell if one is within that margin. Signs are counted likewise. A percentage is null where the mean size is within the margin. Agreement between methods doesn't show that they're right.", "quantities": [{"quantity": "the standard deviation of the whole ESR pattern at charge +1 (with a neutral H atom or a hole on O), in mT", "methods_and_checks": ["Plane-wave PAW DFT in VASP 6.6.1, with the potentials In_d, Ga_d_GW, Zn, O and H, at 450 eV, in a periodic amorphous cell of about 72 metal atoms, made self-consistent at the one k-point (¼, ¼, ¼). Each run begins with a rough one in PBEsol, which in a charged cell gives a BRMIX warning, as it starts from neutral atoms. Every run is a single point at a structure that r²SCAN relaxed in our DFT code, in a cell that a learned potential had quenched. A defect's structure is a minimum from a search about one site. It needn't be the lowest there, nor its charge the stable one. The cell has one defect for about 100 O, and a uniform background cancels any charge. Its O are matched to the perfect film's by the least movement, which also names any vacant site, and a distance from the defect is from the nearest of that site and its H. r²SCAN and LAK are meta-GGAs, and HSE06 is a screened hybrid. A hyperfine coupling, as ESR or ENDOR sees it, is between the cell's one unpaired electron and a nucleus, with the atoms at rest, scalar relativity and no spin–orbit coupling. It has an isotropic (Fermi contact) part and a dipolar one, and its principal values include both. The core's polarisation is included for O, and left out for the metals. The nuclear g-factors are 5.586 for ¹H, −0.758 for ¹⁷O, 1.231 for ¹¹⁵In, 1.344 for ⁶⁹Ga and 0.350 for ⁶⁷Zn, from PySCF's table. An atom's spin is that within its own sphere, so the atoms' spins add up to less than one, and H's small sphere holds only about 37% of a neutral H atom's. The spread is the share of the atoms over which the spin lies, by the participation ratio of their spins' sizes. The pattern's standard deviation is that in field of all the ESR lines together, resolved splittings included, from the couplings of all the cell's In, Ga and H, taken as those isotopes, over all directions, at a g of 2 and in a much greater field. It isn't one line's width, and where one nucleus gives most of it, ESR may see separate lines. In, Ga and Zn count as bonded to O within 2.65, 2.35 and 2.5 Å, and to H within 2.45, 2.2 and 2.25, and H to O within 1.3. Such a form is almost never the stable one, and many sites have none. Of about 2,100, 99% lay over the mean of the two neighbouring charges in HSE06, and a neutral H atom by 1.7 to 3.2 eV. In eight small radicals in r²SCAN, each element's largest principal values were on average within 3% of those of PySCF with all electrons. In another, whose spin lies in a p orbital of O, r²SCAN's isotropic part there was 50% too large, and HSE06's 4%. At a Zn with spin in its d shell, the core's term that is left out can exceed the isotropic coupling. In six defects' cells in r²SCAN, four k-points moved the largest isotropic coupling by at most 3%, though in three the gap closed, so a larger cell, which wasn't tried, might not hold the electron so. LAK's and HSE06's values are at r²SCAN's structure, and would differ at their own. No second code has repeated a film. Against the largest principal values at ten nuclei, of interstitial Zn in ZnSe, H in CaF₂, muonium in MgO and the radicals ZnH, GaO and InO, HSE06's median miss was 5%, with eight within 30%, which passes our bars of 15% and three quarters. r²SCAN's was 5%, and LAK's 6%. But the only Ga and In among them, in GaO and InO, were 46 and 68% too small in HSE06, 30 and 44% in r²SCAN, and 10 and 12% in LAK. We found no measured coupling of a vacancy, or in a film."], "members": [{"member": "cell 4, site 151", "note": "Its form relaxes to another structure in HSE06, and ionises.", "r²SCAN": 18.0, "LAK": 18.5, "HSE06": 19.7}, {"member": "cell 5, site 76", "note": "Its form relaxes to another structure in HSE06, and ionises.", "r²SCAN": 14.4, "LAK": 14.4, "HSE06": 15.9}], "agreement": {"margin": 1.0, "all methods": {"on_each_member's_sign": {"agree": 2, "disagree": 0}, "on_each_pair's_order": {"agree": 1, "disagree": 0}}, "LAK against r²SCAN": {"on_each_member's_sign": {"agree": 2, "disagree": 0}, "on_each_pair's_order": {"agree": 1, "disagree": 0}, "mean_difference": 0.25, "mean_absolute_difference_as_percent_of_the_mean_size": 1.5, "mean_absolute_difference_in_changes_between_members_as_percent_of_their_mean_size": 13.9}, "HSE06 against r²SCAN": {"on_each_member's_sign": {"agree": 2, "disagree": 0}, "on_each_pair's_order": {"agree": 1, "disagree": 0}, "mean_difference": 1.6, "mean_absolute_difference_as_percent_of_the_mean_size": 9.9, "mean_absolute_difference_in_changes_between_members_as_percent_of_their_mean_size": 5.6}}}, {"quantity": "¹H's isotropic coupling at an H that isn't a hydroxyl's at charge +1 (with a neutral H atom or a hole on O), in MHz", "methods_and_checks": ["Plane-wave PAW DFT in VASP 6.6.1, with the potentials In_d, Ga_d_GW, Zn, O and H, at 450 eV, in a periodic amorphous cell of about 72 metal atoms, made self-consistent at the one k-point (¼, ¼, ¼). Each run begins with a rough one in PBEsol, which in a charged cell gives a BRMIX warning, as it starts from neutral atoms. Every run is a single point at a structure that r²SCAN relaxed in our DFT code, in a cell that a learned potential had quenched. A defect's structure is a minimum from a search about one site. It needn't be the lowest there, nor its charge the stable one. The cell has one defect for about 100 O, and a uniform background cancels any charge. Its O are matched to the perfect film's by the least movement, which also names any vacant site, and a distance from the defect is from the nearest of that site and its H. r²SCAN and LAK are meta-GGAs, and HSE06 is a screened hybrid. A hyperfine coupling, as ESR or ENDOR sees it, is between the cell's one unpaired electron and a nucleus, with the atoms at rest, scalar relativity and no spin–orbit coupling. It has an isotropic (Fermi contact) part and a dipolar one, and its principal values include both. The core's polarisation is included for O, and left out for the metals. The nuclear g-factors are 5.586 for ¹H, −0.758 for ¹⁷O, 1.231 for ¹¹⁵In, 1.344 for ⁶⁹Ga and 0.350 for ⁶⁷Zn, from PySCF's table. An atom's spin is that within its own sphere, so the atoms' spins add up to less than one, and H's small sphere holds only about 37% of a neutral H atom's. The spread is the share of the atoms over which the spin lies, by the participation ratio of their spins' sizes. The pattern's standard deviation is that in field of all the ESR lines together, resolved splittings included, from the couplings of all the cell's In, Ga and H, taken as those isotopes, over all directions, at a g of 2 and in a much greater field. It isn't one line's width, and where one nucleus gives most of it, ESR may see separate lines. In, Ga and Zn count as bonded to O within 2.65, 2.35 and 2.5 Å, and to H within 2.45, 2.2 and 2.25, and H to O within 1.3. Such a form is almost never the stable one, and many sites have none. Of about 2,100, 99% lay over the mean of the two neighbouring charges in HSE06, and a neutral H atom by 1.7 to 3.2 eV. In eight small radicals in r²SCAN, each element's largest principal values were on average within 3% of those of PySCF with all electrons. In another, whose spin lies in a p orbital of O, r²SCAN's isotropic part there was 50% too large, and HSE06's 4%. At a Zn with spin in its d shell, the core's term that is left out can exceed the isotropic coupling. In six defects' cells in r²SCAN, four k-points moved the largest isotropic coupling by at most 3%, though in three the gap closed, so a larger cell, which wasn't tried, might not hold the electron so. LAK's and HSE06's values are at r²SCAN's structure, and would differ at their own. No second code has repeated a film. Against the largest principal values at ten nuclei, of interstitial Zn in ZnSe, H in CaF₂, muonium in MgO and the radicals ZnH, GaO and InO, HSE06's median miss was 5%, with eight within 30%, which passes our bars of 15% and three quarters. r²SCAN's was 5%, and LAK's 6%. But the only Ga and In among them, in GaO and InO, were 46 and 68% too small in HSE06, 30 and 44% in r²SCAN, and 10 and 12% in LAK. We found no measured coupling of a vacancy, or in a film."], "members": [{"member": "cell 4, site 151, H 161 (InGa)", "note": "Its form relaxes to another structure in HSE06, and ionises.", "r²SCAN": 2.0, "LAK": 2.0, "HSE06": 3.0}, {"member": "cell 4, site 151, H 162 (Zn)", "note": "Its form relaxes to another structure in HSE06, and ionises.", "r²SCAN": 887.0, "LAK": 880.0, "HSE06": 967.0}, {"member": "cell 5, site 76, H 161 (Zn2)", "note": "Its form relaxes to another structure in HSE06, and ionises.", "r²SCAN": 686.0, "LAK": 681.0, "HSE06": 767.0}, {"member": "cell 5, site 76, H 162 (Zn3)", "note": "Its form relaxes to another structure in HSE06, and ionises.", "r²SCAN": 392.0, "LAK": 393.0, "HSE06": 427.0}], "agreement": {"margin": 10.0, "all methods": {"on_each_member's_sign": {"agree": 3, "disagree": 0, "too_close_to_tell": 1}, "on_each_pair's_order": {"agree": 6, "disagree": 0}}, "LAK against r²SCAN": {"on_each_member's_sign": {"agree": 3, "disagree": 0, "too_close_to_tell": 1}, "on_each_pair's_order": {"agree": 6, "disagree": 0}, "mean_difference": -2.75, "mean_absolute_difference_as_percent_of_the_mean_size": 0.7, "mean_absolute_difference_in_changes_between_members_as_percent_of_their_mean_size": 1.0}, "HSE06 against r²SCAN": {"on_each_member's_sign": {"agree": 3, "disagree": 0, "too_close_to_tell": 1}, "on_each_pair's_order": {"agree": 6, "disagree": 0}, "mean_difference": 49.2, "mean_absolute_difference_as_percent_of_the_mean_size": 10.0, "mean_absolute_difference_in_changes_between_members_as_percent_of_their_mean_size": 9.7}}}, {"quantity": "⁶⁷Zn's isotropic coupling at the metal with the most spin at charge +1 (with a neutral H atom or a hole on O), in MHz", "methods_and_checks": ["Plane-wave PAW DFT in VASP 6.6.1, with the potentials In_d, Ga_d_GW, Zn, O and H, at 450 eV, in a periodic amorphous cell of about 72 metal atoms, made self-consistent at the one k-point (¼, ¼, ¼). Each run begins with a rough one in PBEsol, which in a charged cell gives a BRMIX warning, as it starts from neutral atoms. Every run is a single point at a structure that r²SCAN relaxed in our DFT code, in a cell that a learned potential had quenched. A defect's structure is a minimum from a search about one site. It needn't be the lowest there, nor its charge the stable one. The cell has one defect for about 100 O, and a uniform background cancels any charge. Its O are matched to the perfect film's by the least movement, which also names any vacant site, and a distance from the defect is from the nearest of that site and its H. r²SCAN and LAK are meta-GGAs, and HSE06 is a screened hybrid. A hyperfine coupling, as ESR or ENDOR sees it, is between the cell's one unpaired electron and a nucleus, with the atoms at rest, scalar relativity and no spin–orbit coupling. It has an isotropic (Fermi contact) part and a dipolar one, and its principal values include both. The core's polarisation is included for O, and left out for the metals. The nuclear g-factors are 5.586 for ¹H, −0.758 for ¹⁷O, 1.231 for ¹¹⁵In, 1.344 for ⁶⁹Ga and 0.350 for ⁶⁷Zn, from PySCF's table. An atom's spin is that within its own sphere, so the atoms' spins add up to less than one, and H's small sphere holds only about 37% of a neutral H atom's. The spread is the share of the atoms over which the spin lies, by the participation ratio of their spins' sizes. The pattern's standard deviation is that in field of all the ESR lines together, resolved splittings included, from the couplings of all the cell's In, Ga and H, taken as those isotopes, over all directions, at a g of 2 and in a much greater field. It isn't one line's width, and where one nucleus gives most of it, ESR may see separate lines. In, Ga and Zn count as bonded to O within 2.65, 2.35 and 2.5 Å, and to H within 2.45, 2.2 and 2.25, and H to O within 1.3. Such a form is almost never the stable one, and many sites have none. Of about 2,100, 99% lay over the mean of the two neighbouring charges in HSE06, and a neutral H atom by 1.7 to 3.2 eV. In eight small radicals in r²SCAN, each element's largest principal values were on average within 3% of those of PySCF with all electrons. In another, whose spin lies in a p orbital of O, r²SCAN's isotropic part there was 50% too large, and HSE06's 4%. At a Zn with spin in its d shell, the core's term that is left out can exceed the isotropic coupling. In six defects' cells in r²SCAN, four k-points moved the largest isotropic coupling by at most 3%, though in three the gap closed, so a larger cell, which wasn't tried, might not hold the electron so. LAK's and HSE06's values are at r²SCAN's structure, and would differ at their own. No second code has repeated a film. Against the largest principal values at ten nuclei, of interstitial Zn in ZnSe, H in CaF₂, muonium in MgO and the radicals ZnH, GaO and InO, HSE06's median miss was 5%, with eight within 30%, which passes our bars of 15% and three quarters. r²SCAN's was 5%, and LAK's 6%. But the only Ga and In among them, in GaO and InO, were 46 and 68% too small in HSE06, 30 and 44% in r²SCAN, and 10 and 12% in LAK. We found no measured coupling of a vacancy, or in a film."], "members": [{"member": "cell 4, site 151, Zn 50 (4 O and 1 H)", "note": "Its form relaxes to another structure in HSE06, and ionises.", "r²SCAN": -67.0, "LAK": -70.0, "HSE06": -62.0}, {"member": "cell 5, site 76, Zn 54 (3 O and 2 H)", "note": "Its form relaxes to another structure in HSE06, and ionises.", "r²SCAN": -48.0, "LAK": -47.0, "HSE06": -49.0}], "agreement": {"margin": 10.0, "all methods": {"on_each_member's_sign": {"agree": 2, "disagree": 0}, "on_each_pair's_order": {"agree": 1, "disagree": 0}}, "LAK against r²SCAN": {"on_each_member's_sign": {"agree": 2, "disagree": 0}, "on_each_pair's_order": {"agree": 1, "disagree": 0}, "mean_difference": -1.0, "mean_absolute_difference_as_percent_of_the_mean_size": 3.5, "mean_absolute_difference_in_changes_between_members_as_percent_of_their_mean_size": 21.1}, "HSE06 against r²SCAN": {"on_each_member's_sign": {"agree": 2, "disagree": 0}, "on_each_pair's_order": {"agree": 1, "disagree": 0}, "mean_difference": 2.0, "mean_absolute_difference_as_percent_of_the_mean_size": 5.2, "mean_absolute_difference_in_changes_between_members_as_percent_of_their_mean_size": 31.6}}}]}